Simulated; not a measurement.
{"formula": "Mg5Si3", "space_group": "P4/ncc", "property": "band gap", "method": {"name": "HSE06, without phonons or spin–orbit coupling", "program": "dft", "known_error": "In our tests HSE06 closed several narrow gaps, of up to 0.3 eV, and an optical one of 0.75 eV. A zero can also be false where the real crystal has a lower symmetry."}, "structure": {"origin_choice": 2, "cell": {"a": 6.744, "c": 13.607}, "sites": [["Mg", "4c", 0.25, 0.25, 0.2301], ["Mg", "16g", 0.0616, 0.5818, 0.104], ["Si", "4c", 0.25, 0.25, 0.0089], ["Si", "8f", 0.127, 0.873, 0.25]], "relaxed_in": "r²SCAN", "starting_structure": "a guess, made by putting other elements into another crystal's structure, and relaxing or resizing it with learned potentials"}, "values": {"band_gap_eV": 0.0}, "ground_state": {"method": "r²SCAN", "program": "dft", "energy_above_hull_meV_per_atom": 130, "band_gap_eV": 0.0, "magnetic_order": "none"}, "run_times": {"this_property": ["HSE06 single point with band energies (32 atoms, 32 k-points, bands at 6 k-points): 83 s on 32 vCPUs (Intel Xeon)."]}}